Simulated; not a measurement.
{"formula": "Cs2AgMg2F7", "space_group": "I4/mmm", "property": "electric field gradients and quadrupole couplings", "method": {"name": "r²SCAN", "program": "dft", "known_error": "In our tests on 74 crystals, 83 quadrupole couplings of various elements lay typically 10% from the measured ones, and within 25% four times in five, though small ones can be far off."}, "notes": ["The gradients are for atoms at rest. Vzz is the tensor's principal value of largest size. A coupling is the size of eQVzz/h, for the isotope's tabulated quadrupole moment Q (Stone, IAEA, INDC(NDS)-0833, 2021). A site's number counts its element's sites in the structure's order.", "The remaining notes are on the crystal's structure and ground state.", "r²SCAN puts Cu's and Ag's filled d levels too high, so such a compound's gap is typically 1 to 2 eV too narrow, and can close."], "values": {"sites": {"Cs": {"Vzz_1e21_V_per_m2": 6.07, "asymmetry": 0.0, "isotope": "133Cs", "quadrupole_coupling_size_MHz": 0.504, "highest_NQR_line_MHz": 0.108}, "Ag": {"Vzz_1e21_V_per_m2": -0.051, "asymmetry": 0.0}, "Mg": {"Vzz_1e21_V_per_m2": -1.16, "asymmetry": 0.0, "Vzz_axis": "along c (towards a neighbouring F)", "isotope": "25Mg", "quadrupole_coupling_size_MHz": 5.59, "highest_NQR_line_MHz": 1.68}, "F1": {"Vzz_1e21_V_per_m2": 2.92, "asymmetry": 0.0}, "F2": {"Vzz_1e21_V_per_m2": 3.24, "asymmetry": 0.0}, "F3": {"Vzz_1e21_V_per_m2": 3.58, "asymmetry": 0.13}}}, "structure": {"cell": {"a": 4.065, "c": 22.686}, "sites": [["Cs", "4e", 0, 0, 0.184], ["Ag", "2a", 0, 0, 0], ["Mg", "4e", 0, 0, 0.4155], ["F", "2b", 0, 0, 0.5], ["F", "4e", 0, 0, 0.3279], ["F", "8g", 0, 0.5, 0.0836]], "relaxed_in": "r²SCAN", "starting_structure": "a calculated one from the Alexandria database"}, "ground_state": {"method": "r²SCAN", "program": "dft", "energy_above_hull_meV_per_atom": 30, "magnetic_order": "none"}, "run_times": {"this_property": ["r²SCAN single point with electric field gradients (12 atoms, 243 k-points): 5 s on 4 vCPUs (AMD EPYC)."]}}